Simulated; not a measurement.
{"material": "Pd₅In₃ with Ag on 6 of 20 Pd sites and Ga on 6 of 12 In sites", "family": "alloyed compounds of solder joints and wire bonds", "design": {"compound": "Pd5In3", "pad_additive": "Ag", "pad_percent": 30, "solder_additive": "Ga", "solder_percent": 50}, "formula": "Pd7Ag3In3Ga3", "started_from": "a measured structure of the plain compound (Zeitschrift für Metallkunde 50, 534, 1959; Crystallography Open Database 1539292)", "space_group_of_that_start": "Pbam", "method": "r²SCAN, at 0 K, with the cell and atoms relaxed and without spin–orbit coupling", "check_against_measurements": {"summary": "For plain compounds the change of volume passed its check against diffraction, where differences between two missed by 1.6 percentage points (root mean square, 106 crystals), or 2.1 for those of Fe and Co (19). So did an additive's effect on it in alloys without Fe or Co, missing by 0.8 in 10 series. The heat was compared with calorimetry on 52 crystals, and on 11 additions, whose effects it missed by 3.7 kJ for each mole of atoms, against a bar of 2.5, and the energy above rivals is unchecked.", "properties": {"change of volume": {"bar": "missed, with an error in an additive's effect of 1.01 percentage points in alloys with Fe or Co, the only ones that missed, against a bar of 1 and 1.7 for predicting no change", "least_change_taken_as_resolved": "2.2 percentage points"}, "heat of reaction": {"bar": "missed, with an error in a change of 11 kJ for each mole of atoms, against a bar of 8 and 27 for predicting no change", "least_change_taken_as_resolved": "11.1 kJ/mol of atoms"}}}, "warnings": "The compound is in the lowest of the ordered structures that were tried, which isn't always the one that is known, and it may form only when hot or under pressure. Most measured compounds of Cu, Ni, Fe and Co give out more heat than is calculated, so a positive heat needn't mean that one doesn't form. The rivals are the elements and a list of binary compounds, calculated in the same way, with no solid solutions or ternary compounds. Phonons aren't tested.", "volume_change_on_forming_from_the_solid_elements_percent": -11.24, "heat_of_formation_kJ_per_mole_of_atoms": -44.23, "energy_above_its_rivals_kJ_per_mole_of_atoms": 4.37, "rivals_lowest_mixture_by_shares_of_the_atoms": {"Ag": 0.188, "Pd2Ga": 0.375, "Pd2In3": 0.312, "PdGa": 0.125}, "largest_move_of_an_atom_on_relaxing_angstrom": 0.58, "largest_strain_of_the_cells_shape_percent": 1.5, "passes_the_test_of_stability": true, "test_of_stability": "On relaxing, no atom moves by over 0.6 Å and the cell's shape strains by at most 12%. The crystal also lies at most 5 kJ for each mole of atoms above its rivals, or, if the compound without additives already lies above its own rivals, at most 5 kJ more than that.", "volume_cubic_angstrom_per_atom": 16.238, "density_g_per_cm3": 10.368, "structure_before_relaxing": {"cell_angstrom": [[5.5885, -4.2303, 0.0], [5.5885, 4.2303, 0.0], [-5.5885, 0.0, 10.9974]], "symbols": ["Pd", "Pd", "Ag", "Ag", "Ag", "Ag", "Pd", "Pd", "Pd", "Pd", "Ga", "Ga", "Ga", "In", "In", "In", "Pd", "Pd", "Pd", "Ag", "Ag", "Pd", "Pd", "Pd", "Pd", "Pd", "Ga", "Ga", "Ga", "In", "In", "In"], "fractional_positions": [[0.0, 0.0, 0.0], [0.0, 0.0, 0.5], [0.09, 0.09, 0.27], [0.91, 0.91, 0.73], [0.82, 0.82, 0.23], [0.18, 0.18, 0.77], [0.965, 0.465, 0.61], [0.535, 0.035, 0.39], [0.855, 0.355, 0.89], [0.645, 0.145, 0.11], [0.25, 0.25, 0.5], [0.75, 0.75, 0.0], [0.095, 0.595, 0.85], [0.405, 0.905, 0.15], [0.745, 0.245, 0.65], [0.755, 0.255, 0.35], [0.5, 0.5, 0.0], [0.5, 0.5, 0.5], [0.59, 0.59, 0.27], [0.41, 0.41, 0.73], [0.32, 0.32, 0.23], [0.68, 0.68, 0.77], [0.465, 0.965, 0.61], [0.035, 0.535, 0.39], [0.355, 0.855, 0.89], [0.145, 0.645, 0.11], [0.75, 0.75, 0.5], [0.25, 0.25, 0.0], [0.595, 0.095, 0.85], [0.905, 0.405, 0.15], [0.245, 0.745, 0.65], [0.255, 0.755, 0.35]]}, "structure_after_relaxing": {"cell_angstrom": [[5.6026, -4.27, -0.0422], [5.6026, 4.27, -0.0422], [-5.6835, -0.0, 10.9027]], "symbols": ["Pd", "Pd", "Ag", "Ag", "Ag", "Ag", "Pd", "Pd", "Pd", "Pd", "Ga", "Ga", "Ga", "In", "In", "In", "Pd", "Pd", "Pd", "Ag", "Ag", "Pd", "Pd", "Pd", "Pd", "Pd", "Ga", "Ga", "Ga", "In", "In", "In"], "fractional_positions": [[-0.02237, -0.02237, -0.01266], [0.01525, 0.01525, 0.50962], [0.07885, 0.07885, 0.24478], [0.92135, 0.92135, 0.73671], [0.83076, 0.83076, 0.25139], [0.18532, 0.18532, 0.76702], [0.9926, 0.48954, 0.61385], [0.53034, 0.05192, 0.39778], [0.84454, 0.34633, 0.8923], [0.61969, 0.11269, 0.09604], [0.25295, 0.25295, 0.50116], [0.73373, 0.73373, -0.00674], [0.08866, 0.60469, 0.86321], [0.39674, 0.86584, 0.13248], [0.74287, 0.2708, 0.63761], [0.77312, 0.26789, 0.36229], [0.44378, 0.44378, -0.01209], [0.54176, 0.54176, 0.50183], [0.58532, 0.58532, 0.26407], [0.42502, 0.42502, 0.75295], [0.32795, 0.32795, 0.24638], [0.69414, 0.69414, 0.77404], [0.48954, 0.9926, 0.61385], [0.05192, 0.53034, 0.39778], [0.34633, 0.84454, 0.8923], [0.11269, 0.61969, 0.09604], [0.7662, 0.7662, 0.49006], [0.22172, 0.22172, 0.00041], [0.60469, 0.08866, 0.86321], [0.86584, 0.39674, 0.13248], [0.2708, 0.74287, 0.63761], [0.26789, 0.77312, 0.36229]]}, "additives_sites": "One ordered arrangement, the lowest that the learned potential PET-MAD found on relaxing candidates. It also gave the starting volume.", "run_times": ["search of arrangements with the learned potential PET-MAD (32 atoms): 185 s on 16 vCPUs (AMD EPYC).", "r²SCAN relaxation of the cell, 2 runs (32 atoms): 629 to 1,532 s each on 16 vCPUs (AMD EPYC, Intel Xeon).", "r²SCAN bands in the DFT code (32 atoms): 248 s on 16 vCPUs (Intel Xeon)."]}